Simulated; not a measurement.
{"formula": "Ca4GdO(BO3)3", "space_group": "Cm", "property": "relaxed structure and ground state", "method": {"name": "vdW-DF3-opt2", "program": "VASP 6.6.1", "in_general": "The crystal is relaxed with density functional theory in VASP, a plane-wave PAW code, using vdW-DF3-opt2, a nonlocal van der Waals functional, with spin. DFT starts from a learned potential's guess (PET-MAD or PET-OMat) where that lies near the starting structure, and from the starting structure too where the guess goes far. A few collinear magnetic orders are tried wherever a moment survives, and the relaxation keeps the starting symmetry unless such an order lowers it. All this is at 0 K, for perfectly ordered crystals, without zero-point energy, spin–orbit coupling or a Hubbard U. VASP gives the energies, forces and stresses, and our own optimiser moves the atoms and the cell, with the stress corrected for the finite cutoff."}, "caution": "Some of these results are doubtful; see the notes after them.", "structure": {"cell": {"a": 8.064, "b": 15.998, "c": 3.54, "beta": 101.16}, "sites": [["Ca", "4b", 0, 0.1127, 0], ["Ca", "4b", 0.1229, 0.3171, 0.3279], ["Gd", "2a", 0.3592, 0, 0.6712], ["B", "2a", 0.7339, 0, 0.3727], ["B", "4b", 0.3098, 0.1944, 0.7553], ["O", "2a", 0.1842, 0, 0.0908], ["O", "2a", 0.5588, 0, 0.2725], ["O", "4b", 0.1514, 0.1721, 0.5568], ["O", "4b", 0.3201, 0.4249, 0.4224], ["O", "4b", 0.3289, 0.269, 0.9541], ["O", "4b", 0.4484, 0.1427, 0.7511]], "relaxed_in": "vdW-DF3-opt2", "starting_structure": "a measured one from the Crystallography Open Database", "before_relaxation": {"space_group": "Cm", "cell": {"a": 8.078, "b": 15.981, "c": 3.552, "beta": 101.26}, "sites": [["Ca", "4b", 0, 0.1127, 0], ["Ca", "4b", 0.1203, 0.3184, 0.3258], ["Gd", "2a", 0.3585, 0, 0.6737], ["B", "2a", 0.7347, 0, 0.3748], ["B", "4b", 0.3076, 0.1944, 0.7556], ["O", "2a", 0.1844, 0, 0.0949], ["O", "2a", 0.5609, 0, 0.2824], ["O", "4b", 0.151, 0.1724, 0.5591], ["O", "4b", 0.3196, 0.4254, 0.4227], ["O", "4b", 0.3275, 0.2684, 0.951], ["O", "4b", 0.4447, 0.143, 0.7518]]}}, "values": {"volume_Å3_per_atom": 12.45, "density_g_per_cm3": 3.78, "formation_energy_eV_per_atom": -3.183, "band_gap_eV": 3.38, "least_direct_gap_eV": 3.38, "magnetic_order": "ferromagnetic", "net_spin_moment_μB_per_formula_unit": 7.0, "largest_atomic_spin_moment_μB": 6.78}, "measured": ["Measured at an unlisted temperature: a = 8.078 Å, b = 15.981 Å, c = 3.552 Å and β = 101.26° (Mougel et al., Journal of Materials Chemistry, 1998; COD 7209446). The relaxed volume is 0.4% smaller. In the measured cell, the relaxed fractional coordinates put every atom within 0.04 Å of its measured place."], "notes_on_the_results": {"notes": ["Relaxed Ca₄GdO(BO₃)₃: space group Cm, 18 atoms in the primitive cell, 12.45 Å³ per atom, 3.78 g/cm³", "Neighbours: Ca1 has 6 O at 2.31 to 2.37 Å [CaO₆ octahedron, angles 80 to 101°]. Ca2 has 7 O at 2.33 to 2.84 Å [1 more O at 2.97 Å]. Gd has 6 O at 2.24 to 2.41 Å [GdO₆ octahedron, angles 76 to 104°; 2 more O at 3.21 Å]. B1 and B2 have 3 O at 1.38 to 1.39 Å. O1 has 2 Gd at 2.24 and 2.26 Å and 2 Ca at 2.32 Å. O2 has 1 B at 1.39 Å and 2 Gd at 2.34 and 2.41 Å. O3 and O4 have 1 B at 1.38 Å and 3 Ca at 2.31 to 2.45 Å. O5 has 1 B at 1.38 Å and 4 Ca at 2.33 to 2.84 Å. O6 has 1 B at 1.39 Å, 2 Ca at 2.33 and 2.34 Å and 1 Gd at 2.39 Å. The shortest Ca–B distance is 2.74 Å, Ca–Ca 3.54 Å, Gd–Gd 3.54 Å and Ca–Gd 3.78 Å.", "Formation energy: −3.183 eV per atom, from fcc Ca (space group Fm-3m), hcp Gd (space group P6_3/mmc, antiferromagnetic in vdW-DF3-opt2, unlike the real metal), α-rhombohedral B (space group R-3m) and O₂ molecules.", "Magnetism: undecided, since the lowest states are too close to rank with confidence. One has opposed spins and no net moment, and the results here are for another, which is ferromagnetic, with a net moment of 7.00 μB per formula unit (μ₀M = 0.364 T). The moments within atomic spheres, whose radii are about 0.4 of each atom's shortest bond and so grow with it, are Gd 6.78 μB.", "No state is clearly lower than this one, of those found from seven collinear starts. On the structure relaxed from parallel spins, rougher runs with fewer k-points give the states these energies in meV per Gd, by the share of Gd–Gd pairs that are opposed: half at 3.54 Å, all at 8.06 Å and half at 8.96 Å, −7.3; all at 3.54 Å, all at 8.06 Å and half at 8.96 Å, −4.5; all at 3.54 Å, none at 8.06 Å and none at 8.96 Å, −4.0; all at 3.54 Å, none at 8.06 Å and all at 8.96 Å, −2.5; parallel, 0. With the full k-points, and relaxed only where that promised a gain, the best other state lies 3.9 meV per Gd lower. That is within these runs' error, and here parallel spins are shown. The list leaves out further states, from −2.0 up.", "By our own fit to the orders' energies, the couplings compete. So a non-collinear order, which this search leaves out, is likely to be lower.", "Band gap (vdW-DF3-opt2): 3.38 eV, direct, at Γ. Both edges belong to the minority spin."]}, "run_times": {"this_calculation": ["VASP, vdW-DF3-opt2 single point, 16 runs (spin-polarised): from 55 s (18 atoms, 32 k-points, light settings) to 37 min (72 atoms, 36 k-points) on 32 vCPUs, summing to 2.1 h.", "The learned potential PET-OMat, finite-difference Hessian to precondition DFT's relaxation (18 atoms): 13 s on 4 vCPUs (AMD EPYC).", "VASP, vdW-DF3-opt2 relaxation (18 atoms, 24 k-points, spin-polarised, 3 steps): 4.1 min on 32 vCPUs (AMD EPYC).", "VASP, vdW-DF3-opt2 single point with band energies (18 atoms, 144 k-points, bands at 99 k-points, spin-polarised): 5.8 min on 32 vCPUs (AMD EPYC).", "Together these used 72 vCPU-hours."]}}